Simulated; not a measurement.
{"material": "amorphous SiO₂/largely crystalline HfO₂ with an oxide layer of 75% Ca and 25% V", "family": "dipole layers between amorphous silica and largely crystalline hafnia", "design": {"dopant": "Ca", "codopant": "V", "share": 25}, "added_cations_1e14_per_cm2": {"Ca": 5.44, "V": 1.81}, "method": "Learned potentials made this structure. NEP89 quenched the two films, and PET-MAD relaxed them, and then, with every mass set to 25 u, melted the middle of the stack at 5000 K, held it at 3200 K for 4.5 ps, cooled it to 1400 K in 9 ps and then to 100 K, and relaxed it. r²SCAN at 500 eV (PAW, Γ point, dipole correction) then relaxed it for up to 12 steps, towards 0.12 eV/Å. Atoms tagged 0 stayed where the potentials put them, and those tagged 2 moved as one body. The undoped stacks' and crystalline oxides' values were calculated beforehand in the DFT code, with the same PAW files. A threshold shift is the vacuum step of a blank, which is the same stack with a layer of HfO₂, less this stack's.", "check_against_measurements": "This method missed its check: for six elements, differences between mean shifts were 0.32 V off, where 0.25 was allowed and predicting no change gives 0.44. That supports a large change's direction, and not its size. The other quantities are unchecked. No measured shift was compared for Ca. No measured shift was compared for V.", "limits": "There is no silicon channel, gate metal or fixed charge, and the layer was put at the interface by hand. The potentials have no explicit long-range electrostatics. PET-MAD's energies favour large dipoles more than r²SCAN's do, so it probably exaggerates differences between layers. The slab's free faces can set its gap. The melt's height is fixed by an assumed volume for each oxide, which the added thickness mostly repeats.", "note": "This is one small glass. Its step scatters from glass to glass by 0.6 to 1.2 V, depending on the layer, so only the mean of many is a prediction. A state's shares are as the DFT code divides it among the atoms, and another division would give other shares.", "zero_of_the_shifts": "The blank only adds HfO₂ to HfO₂, which should shift nothing, yet its vacuum step lies 0.26 ± 0.05 V from that of the stack with no layer, for an unknown cause. So the zero of these shifts is unsure by about that much, and those from the blank were mostly more negative than the measured ones.", "threshold_shift_of_all_cells_V": {"mean": -0.585, "standard_error": 0.078, "cells": 127, "mean_from_the_stack_with_no_layer": -0.326}, "r2SCAN": {"vacuum_step_hafnia_less_silica_eV": 0.417, "slab_gap_eV": 2.228, "highest_filled_state_shares": {"Si": 0.0, "O": 0.95, "Hf": 0.04, "Ca": 0.01, "V": 0.0}, "lowest_empty_state_shares": {"Si": 0.0, "O": 0.28, "Hf": 0.03, "Ca": 0.01, "V": 0.68}, "threshold_shift_V": -2.033, "largest_force_left_eV_per_angstrom": 0.094, "dopants": {"Ca": {"effective_coordination_number": 4.96, "oxygen_bond_angstrom": 2.359, "share_of_its_oxygens_on_Si": 0.33, "share_of_its_oxygens_on_Hf": 0.67}, "V": {"effective_coordination_number": 3.88, "oxygen_bond_angstrom": 1.706, "share_of_its_oxygens_on_Si": 0.12, "share_of_its_oxygens_on_Hf": 0.62}}, "Si_O_Si_bridges": 43, "oxygens_on_one_Si": 10, "O_O_bonds": 0}, "structure_from_the_learned_potentials": {"cell_angstrom": [10.5, 10.5, 29.0], "elements": "Si O Si O O O O O O Si O O O O Si Si O Si O Si O O O O Si O Si Si O O Si O O Si Si Si O O O Si O Si O O O Si Si Si Si O O O O O O O O O O O Si Si O O Si O O Si O O O O Hf O O O O O O O O O O O Hf Hf Hf O Hf O O O O O Hf Hf O O Hf O Hf O O O Hf O O O O Hf Hf O O Hf O O O O Hf Hf O O Hf Hf O O Hf O O Hf O O O Hf Hf O O O Hf O Hf O Hf O O O Ca Ca V Ca Ca O O O O O O Ca O O Ca O V", "tags": "1110101011001010111000011000011000001001101011011110011011100010000111001111212221121112122211122121222212112221222121112112111221111221122122221111111111111111111", "positions_angstrom": [[5.778, 0.798, 12.61], [10.442, 0.808, 10.179], [0.881, 1.11, 14.131], [9.895, 1.526, 6.19], [6.484, 5.018, 11.93], [2.95, 8.216, 5.468], [4.354, 0.621, 11.754], [3.954, 6.67, 8.893], [9.107, 5.734, 12.122], [1.172, 7.306, 10.314], [7.539, 0.433, 5.422], [5.524, 9.154, 5.393], [0.029, 0.961, 12.748], [8.316, 4.594, 7.834], [7.92, 9.282, 11.439], [4.426, 3.384, 8.716], [1.76, 3.457, 16.079], [7.235, 4.594, 8.968], [1.501, 5.873, 9.594], [0.412, 2.685, 6.733], [1.203, 8.597, 7.38], [1.874, 0.763, 8.358], [1.94, 2.366, 6.317], [7.486, 5.965, 9.805], [1.983, 3.872, 14.533], [10.326, 4.081, 6.168], [7.068, 9.426, 5.863], [8.041, 10.284, 8.463], [0.317, 2.795, 8.362], [4.411, 9.065, 10.369], [0.272, 10.443, 11.514], [9.375, 7.399, 7.414], [2.1, 6.208, 6.962], [9.219, 7.242, 5.796], [4.06, 9.236, 6.123], [2.875, 1.327, 7.168], [1.093, 7.23, 11.889], [3.12, 4.274, 8.388], [8.546, 5.795, 5.471], [7.687, 6.132, 11.43], [4.412, 8.459, 18.432], [1.636, 7.568, 6.19], [7.45, 7.74, 11.681], [5.764, 4.244, 8.363], [7.448, 3.414, 10.121], [6.246, 3.557, 11.21], [8.265, 1.59, 6.299], [3.79, 8.284, 9.091], [3.508, 9.681, 11.625], [4.768, 3.321, 10.383], [7.66, 9.923, 9.972], [0.289, 7.352, 5.263], [3.415, 0.221, 6.124], [9.529, 9.389, 11.778], [1.713, 2.608, 10.596], [9.588, 9.929, 8.127], [1.718, 2.45, 13.692], [6.181, 2.349, 12.251], [6.978, 10.248, 12.36], [7.849, 1.303, 7.878], [10.303, 8.498, 8.177], [2.657, 5.803, 8.437], [2.258, 8.319, 9.643], [7.112, 9.356, 7.495], [8.732, 4.411, 6.29], [4.313, 8.902, 7.674], [8.168, 8.371, 5.262], [1.039, 1.762, 9.401], [10.286, 1.483, 15.267], [10.316, 7.943, 9.693], [4.19, 2.051, 7.814], [7.878, 3.098, 5.797], [0.143, 6.61, 13.583], [5.308, 0.832, 14.101], [0.543, 6.078, 20.16], [8.76, 3.01, 13.445], [0.652, 4.263, 23.737], [1.749, 7.38, 14.659], [4.153, 4.263, 23.737], [0.653, 9.512, 23.738], [9.405, 1.854, 21.728], [4.535, 2.932, 19.175], [1.626, 3.702, 18.873], [7.653, 9.511, 23.737], [5.651, 1.181, 16.034], [5.674, 4.793, 19.062], [3.07, 8.881, 14.876], [4.154, 9.511, 23.737], [2.303, 5.759, 19.127], [5.904, 9.829, 21.918], [5.902, 1.856, 21.728], [9.404, 9.828, 21.917], [6.816, 8.23, 17.231], [4.222, 0.151, 20.033], [0.088, 3.76, 17.544], [2.402, 8.361, 23.308], [4.15, 7.071, 23.675], [1.836, 7.694, 18.718], [9.404, 3.112, 23.31], [0.76, 4.741, 13.824], [4.154, 5.696, 22.207], [7.655, 4.262, 23.738], [7.656, 7.07, 23.678], [4.155, 1.822, 23.684], [10.32, 8.067, 19.849], [2.403, 4.58, 21.919], [0.854, 5.688, 17.326], [4.44, 7.358, 15.755], [9.404, 4.576, 21.915], [5.904, 3.111, 23.311], [9.404, 8.36, 23.309], [6.349, 5.286, 17.306], [0.653, 7.07, 23.682], [4.155, 0.449, 22.212], [2.398, 7.107, 21.724], [4.125, 5.767, 20.093], [0.654, 1.821, 23.683], [9.882, 8.217, 17.807], [5.787, 1.417, 19.591], [0.806, 7.53, 16.648], [2.405, 1.859, 21.729], [3.649, 4.987, 17.708], [8.825, 2.749, 19.826], [2.403, 3.113, 23.312], [0.837, 9.856, 19.852], [8.423, 8.578, 19.692], [2.611, 9.74, 18.778], [5.905, 4.579, 21.919], [5.904, 7.104, 21.726], [3.136, 2.903, 17.75], [7.126, 5.927, 19.89], [2.158, 9.079, 16.72], [7.724, 0.818, 20.113], [7.655, 0.446, 22.21], [0.653, 5.698, 22.208], [9.713, 1.938, 18.293], [9.306, 4.444, 18.84], [7.654, 1.82, 23.68], [0.655, 0.449, 22.211], [4.67, 9.844, 16.036], [7.656, 5.696, 22.208], [9.407, 7.104, 21.726], [5.903, 8.361, 23.308], [2.405, 9.832, 21.92], [4.584, 2.75, 16.271], [3.74, 8.849, 12.954], [10.293, 3.551, 11.928], [4.785, 5.065, 15.76], [8.891, 2.606, 15.034], [8.243, 6.324, 17.832], [3.351, 2.738, 12.13], [9.221, 3.987, 15.947], [1.883, 10.079, 11.482], [1.871, 10.429, 14.395], [6.317, 0.595, 17.84], [9.776, 7.177, 15.218], [3.406, 4.32, 13.987], [8.577, 10.242, 18.189], [7.5, 1.806, 15.585], [2.681, 0.982, 17.867], [6.291, 8.166, 19.871], [6.966, 3.18, 19.431], [5.188, 8.406, 16.916]]}, "structure_after_r2SCAN": {"cell_angstrom": [10.5, 10.5, 29.0], "elements": "Si O Si O O O O O O Si O O O O Si Si O Si O Si O O O O Si O Si Si O O Si O O Si Si Si O O O Si O Si O O O Si Si Si Si O O O O O O O O O O O Si Si O O Si O O Si O O O O Hf O O O O O O O O O O O Hf Hf Hf O Hf O O O O O Hf Hf O O Hf O Hf O O O Hf O O O O Hf Hf O O Hf O O O O Hf Hf O O Hf Hf O O Hf O O Hf O O O Hf Hf O O O Hf O Hf O Hf O O O Ca Ca V Ca Ca O O O O O O Ca O O Ca O V", "tags": "1110101011001010111000011000011000001001101011011110011011100010000111001111212221121112122211122121222212112221222121112112111221111221122122221111111111111111111", "positions_angstrom": [[5.709, 0.817, 12.626], [10.393, 0.837, 10.146], [0.716, 0.896, 14.155], [9.895, 1.526, 6.19], [6.375, 5.052, 11.874], [2.95, 8.216, 5.468], [4.274, 0.609, 11.802], [3.954, 6.67, 8.893], [8.995, 5.617, 12.092], [1.137, 7.272, 10.325], [7.539, 0.433, 5.422], [5.524, 9.154, 5.393], [0.01, 1.098, 12.674], [8.316, 4.594, 7.834], [7.873, 9.308, 11.45], [4.426, 3.384, 8.716], [1.401, 3.428, 16.166], [7.229, 4.602, 8.969], [1.481, 5.867, 9.563], [0.412, 2.685, 6.733], [1.203, 8.597, 7.38], [1.874, 0.763, 8.358], [1.94, 2.366, 6.317], [7.447, 5.989, 9.778], [1.763, 3.628, 14.611], [10.326, 4.081, 6.168], [7.068, 9.426, 5.863], [8.041, 10.284, 8.463], [0.317, 2.795, 8.362], [4.365, 9.081, 10.384], [0.229, 10.494, 11.499], [9.375, 7.399, 7.414], [2.1, 6.208, 6.962], [9.219, 7.242, 5.796], [4.06, 9.236, 6.123], [2.875, 1.327, 7.168], [1.001, 7.13, 11.893], [3.12, 4.274, 8.388], [8.546, 5.795, 5.471], [7.617, 6.135, 11.412], [4.078, 8.482, 18.418], [1.636, 7.568, 6.19], [7.439, 7.748, 11.665], [5.764, 4.244, 8.363], [7.428, 3.439, 10.145], [6.168, 3.573, 11.191], [8.265, 1.59, 6.299], [3.773, 8.284, 9.106], [3.434, 9.676, 11.649], [4.71, 3.319, 10.37], [7.632, 9.935, 9.966], [0.289, 7.352, 5.263], [3.415, 0.221, 6.124], [9.475, 9.468, 11.782], [1.719, 2.575, 10.599], [9.588, 9.929, 8.127], [1.844, 2.067, 14.022], [6.111, 2.346, 12.188], [6.889, 10.242, 12.358], [7.849, 1.303, 7.878], [10.303, 8.498, 8.177], [2.657, 5.803, 8.437], [2.239, 8.282, 9.661], [7.112, 9.356, 7.495], [8.732, 4.411, 6.29], [4.313, 8.902, 7.674], [8.168, 8.371, 5.262], [1.036, 1.765, 9.406], [10.079, 1.261, 15.247], [10.303, 7.947, 9.691], [4.19, 2.051, 7.814], [7.878, 3.098, 5.797], [0.112, 6.352, 13.565], [5.267, 0.968, 14.116], [0.07, 6.035, 20.197], [8.391, 2.674, 13.537], [0.146, 4.211, 23.812], [1.659, 7.008, 14.705], [3.648, 4.212, 23.812], [0.147, 9.461, 23.812], [8.899, 1.802, 21.803], [4.052, 2.87, 19.313], [1.212, 3.625, 18.94], [7.147, 9.46, 23.812], [5.333, 1.132, 16.102], [5.213, 4.728, 19.181], [2.787, 8.663, 14.866], [3.649, 9.46, 23.812], [1.859, 5.701, 19.21], [5.398, 9.777, 21.992], [5.396, 1.804, 21.803], [8.899, 9.777, 21.992], [6.518, 8.303, 17.218], [3.721, 0.064, 20.093], [-0.331, 3.698, 17.649], [1.897, 8.31, 23.383], [3.644, 7.02, 23.75], [1.465, 7.647, 18.769], [8.898, 3.06, 23.385], [0.54, 4.356, 13.729], [3.648, 5.645, 22.282], [7.15, 4.211, 23.813], [7.15, 7.018, 23.753], [3.649, 1.77, 23.759], [9.923, 8.011, 19.879], [1.897, 4.529, 21.994], [0.396, 5.629, 17.406], [4.225, 7.333, 15.816], [8.899, 4.524, 21.99], [5.398, 3.06, 23.386], [8.899, 8.309, 23.384], [5.94, 5.305, 17.474], [0.148, 7.018, 23.756], [3.649, 0.398, 22.287], [1.892, 7.056, 21.799], [3.662, 5.731, 20.173], [0.149, 1.77, 23.758], [9.525, 8.159, 17.787], [5.303, 1.342, 19.674], [0.43, 7.437, 16.639], [1.9, 1.808, 21.804], [3.233, 4.92, 17.802], [8.35, 2.655, 19.88], [1.898, 3.062, 23.387], [0.404, 9.802, 19.863], [8.001, 8.415, 19.665], [2.206, 9.694, 18.831], [5.399, 4.528, 21.994], [5.399, 7.053, 21.8], [2.732, 2.827, 17.825], [6.668, 5.838, 20.045], [1.846, 8.924, 16.664], [7.237, 0.724, 20.163], [7.149, 0.395, 22.285], [0.147, 5.647, 22.283], [9.287, 1.865, 18.37], [8.847, 4.353, 18.905], [7.148, 1.768, 23.754], [0.149, 0.397, 22.286], [4.323, 9.833, 15.901], [7.15, 5.644, 22.283], [8.901, 7.053, 21.801], [5.398, 8.31, 23.382], [1.899, 9.781, 21.995], [4.268, 2.692, 16.404], [3.596, 8.813, 12.968], [9.844, 3.339, 11.955], [4.407, 5.046, 15.903], [8.626, 2.306, 15.126], [7.813, 6.32, 18.119], [3.23, 2.724, 12.224], [8.948, 3.741, 15.938], [1.822, 10.089, 11.431], [1.36, 9.97, 14.225], [5.759, 0.435, 17.93], [9.626, 7.087, 15.033], [3.151, 4.207, 14.076], [8.121, 10.147, 18.188], [7.33, 1.465, 15.879], [2.233, 0.903, 17.872], [5.822, 8.144, 19.989], [6.497, 3.077, 19.431], [4.894, 8.479, 16.928]]}, "run_times": ["melt and quench of 2 cells with the learned potential PET-MAD, 64 runs (163 atoms): 2,409 to 5,309 s each on 4 vCPUs (AMD EPYC, Intel Xeon).", "r²SCAN relaxation, 127 runs (163 atoms): 123 to 1,104 s each on 16 vCPUs (AMD EPYC, Intel Xeon).", "HSE06 single point, 4 runs (163 atoms): 705 to 958 s each on 16 vCPUs (AMD EPYC, Intel Xeon)."]}